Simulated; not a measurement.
{"formula": "SrHf(AsO4)2", "space_group": "C2/m", "property": "band gap", "method": {"name": "HSE06, without phonons or spin–orbit coupling, but for the values that name the coupling", "program": "dft"}, "notes": ["The change that spin–orbit coupling makes to the gap is from HSE06 made self-consistent with it.", "Coordinates of k are in the reciprocal axes of the conventional cell."], "structure": {"cell": {"a": 8.433, "b": 5.583, "c": 7.578, "beta": 92.24}, "sites": [["Sr", "2a", 0, 0, 0], ["Hf", "2c", 0, 0, 0.5], ["As", "4i", 0.3667, 0, 0.7268], ["O", "4i", 0.2374, 0, 0.5525], ["O", "4i", 0.2939, 0, 0.9258], ["O", "8j", 0.0193, 0.2503, 0.296]], "relaxed_in": "r²SCAN", "starting_structure": "a calculated one, made by putting other elements into a structure from the Materials Project or the Crystallography Open Database and relaxing it with the learned potential PET-OMat"}, "values": {"band_gap_eV": 5.87, "gap_type": "indirect, but nearly direct", "valence_top_at": "zone-boundary point k = (1, 0, 0)", "conduction_bottom_at": "Γ", "least_direct_gap_eV": 5.89, "least_direct_gap_at": "zone-boundary point k = (1, 0, 0)", "band_gap_with_spin_orbit_eV": 5.87, "least_direct_gap_with_spin_orbit_eV": 5.89}, "ground_state": {"method": "r²SCAN", "program": "dft", "energy_above_hull_meV_per_atom": 7, "band_gap_eV": 4.63, "band_gap_with_spin_orbit_eV": 4.63, "magnetic_order": "none"}, "notes_on_the_results": {"on_the_method": {"known_error": "In our tests on crystals other than halides to which it gave 4 to 6 eV, HSE06 missed 14 measured band gaps by 0.4 eV on average, nearly always too narrow, and 28 edges of absorption by as much, either way."}}, "run_times": {"this_property": ["HSE06 single point with band energies (12 atoms, 36 k-points, bands at 4 k-points): 17 s on 16 vCPUs (AMD EPYC).", "HSE06 single point (12 atoms, 24 k-points): 8 s on 16 vCPUs (AMD EPYC).", "HSE06+SOC single point (12 atoms, 24 k-points): 43 s on 16 vCPUs (AMD EPYC).", "Together these used 18 vCPU-minutes."]}}